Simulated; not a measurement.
{"material": "amorphous La₅₅Zr₃₇Y₈ oxynitride with 39% N", "family": "amorphous high-κ oxides", "design": {"base": "La", "second": "Y", "second_percent": 8, "third": "Zr", "third_percent": 37, "fourth": null, "fourth_percent": 0, "nitrogen": 39}, "nominal_atomic_percent": {"La": 22.82, "N": 22.82, "O": 35.69, "Y": 3.32, "Zr": 15.35}, "method": "The learned potential PET-MAD-S 1.6 cooled 6 melts of about 100 atoms (starting temperature 4100 to 4400 K) at 91 to 97 K/ps, with its pressure corrected to DFT's, to 45% of their starting temperature, and then to 300 K in a few ps. r²SCAN+rVV10 then relaxed each glass's atoms and volume at 0 K. Springs kept the hot anions from pairing. So fast a quench leaves more disorder than a real glass has, and the composition may really crystallise or unmix. VASP then calculated the cells in r²SCAN+rVV10 at one k-point, without spin. A cell counts as relaxed if no force is over 0.15 eV/Å. A learned potential proposes how the ions follow a strain or a field, and directions in which it slides are pinned. That can leave one cell's modulus a fifth too high. The moduli are Voigt's averages, an upper bound. Neighbours are counted within 1.32 times the cation's usual distance to its three nearest anions, and their means are over the cations. The mean bond length averages each kind of bond's median. The formation energy is from the elements' crystals and molecules, whose runs had their own cutoff and k-meshes, with no correction. The electrons' responses are plain r²SCAN's. The spectrum is of independent electrons on a finer mesh, with the empty bands raised by HSE06's shift. Tauc's line is fitted where α is 30,000 to 200,000 per cm, and no gap is given where it ends well below the cells' lowest transitions. The index is at 633 nm, from ε∞ in a finite field, with that spectrum's dispersion.", "check_against_measurements": {"summary": "Against measurements on dense films and bulk glasses of oxides and oxynitrides, this method's mean error, and its root-mean-square error in a change, were: density 1% low and 5% (45 cases); Young's modulus 18% low and 21% (29 cases); index 1% high and 3% (34 cases); dielectric constant κ 3% low and 37% (76 cases); Tauc gap 13% low and 23% (31 cases, and 1 with no value). Over amorphous materials of all sorts, they were 1% high and 2% for 50 bond lengths, and 1% high and 13% for 53 coordination numbers. No formation energy or thermal conductivity was compared.", "properties": {"density": {"bar": "met", "least_change_taken_as_resolved": "12%"}, "Young's modulus": {"bar": "missed, with an error in a change of 21% (23% among films), against a bar of 11% and 64% for predicting no change", "least_change_taken_as_resolved": "26%"}, "refractive index": {"bar": "missed, with an error in a change of 4.1% among films, against a bar of 3.5% and 19% for predicting no change", "least_change_taken_as_resolved": "7%"}, "dielectric constant κ": {"bar": "missed, with an error in a change of 37% (45% among films), against a bar of 15% and 90% for predicting no change", "least_change_taken_as_resolved": "57%"}, "Tauc gap": {"bar": "missed, with an error in a change of 23%, against a bar of 9% and 39% for predicting no change", "least_change_taken_as_resolved": "26%"}, "mean bond length": {"bar": "missed, with an error in a change of 2.7% among films, against a bar of 2% and 22% for predicting no change", "least_change_taken_as_resolved": "4%"}, "mean coordination number": {"bar": "missed, with an error in a change of 13% (15% among films), against a bar of 10% and 69% for predicting no change", "least_change_taken_as_resolved": "17%"}}}, "known_limit": "In the comparison with measurements, five of nine films with much La or Zr had a calculated κ of 1.6 to 1.8 times the measured one, though two of LaLuO₃ had a third too little. So a rise in κ that comes from adding either may not be real.", "density_g_per_cm3": {"mean": 5.833, "standard_error": 0.037, "cells": 6}, "youngs_modulus_gpa": {"mean": 95.433, "standard_error": 1.502, "cells": 6}, "refractive_index": {"mean": 2.39, "standard_error": 0.009, "cells": 4}, "static_dielectric_constant": {"mean": 26.222, "standard_error": 1.199, "cells": 4}, "tauc_gap_ev": {"mean": 3.171, "standard_error": 0.048, "cells": 4}, "mean_coordination": {"mean": 5.811, "standard_error": 0.019, "cells": 6}, "mean_bond_length_angstrom": {"mean": 2.358, "standard_error": 0.003, "cells": 6}, "formation_energy_ev_per_atom": {"mean": -2.826, "standard_error": 0.011, "cells": 6}, "reuss_lower_bound_on_youngs_modulus_gpa": 83.093, "neighbours": {"La": {"N": {"number": 2.161, "median_distance_angstrom": 2.543}, "O": {"number": 4.022, "median_distance_angstrom": 2.478}}, "N": {"La": {"number": 2.161, "median_distance_angstrom": 2.543}, "Y": {"number": 0.292, "median_distance_angstrom": 2.317}, "Zr": {"number": 1.854, "median_distance_angstrom": 2.124}}, "O": {"La": {"number": 2.575, "median_distance_angstrom": 2.478}, "Y": {"number": 0.346, "median_distance_angstrom": 2.272}, "Zr": {"number": 1.084, "median_distance_angstrom": 2.129}}, "Y": {"N": {"number": 2.0, "median_distance_angstrom": 2.317}, "O": {"number": 3.7, "median_distance_angstrom": 2.272}}, "Zr": {"N": {"number": 2.761, "median_distance_angstrom": 2.124}, "O": {"number": 2.522, "median_distance_angstrom": 2.129}}}, "spectrum": {"note": "Near and below the gap it includes the defect states that so fast a quench leaves.", "photon_energy_ev": [2.2, 2.7, 3.2, 3.7, 4.2, 4.7, 5.2, 5.7, 6.2], "epsilon_2": [0.0, 0.0, 0.088, 0.731, 2.38, 3.735, 4.716, 5.162, 5.25]}, "notes_on_the_results": {"remarks": ["HSE06's highest filled and lowest empty levels at Γ, which may be a defect's, lie 2.85, 3.26, 3.06, 3.11 eV apart in the cells. It puts the six levels on each side of the gap 0.78 eV further apart, on average, than r²SCAN does.", "Tauc's line is fitted to the cells' mean r²SCAN spectrum of independent electrons, raised by that much, where α is 30,000 to 200,000 cm⁻¹. α first reaches 10,000 cm⁻¹ at 3.35 eV and 100,000 cm⁻¹ at 3.95 eV.", "The cells' own indices are 2.375, 2.385, 2.416, 2.382, and those cells' mean density is 5.850 g/cm³."]}, "run_times": ["melt and quench on the learned potential PET-MAD-S 1.6 (with VASP's single points, to correct its pressure), 6 runs (99 to 101 atoms): 10,000 to 10,566 s each on 4 vCPUs (AMD EPYC).", "r²SCAN+rVV10 relaxation in VASP, 6 runs (99 to 101 atoms): 1,313 to 5,251 s each on 16 vCPUs (AMD EPYC, Intel Xeon).", "r²SCAN response to a field in VASP, 4 runs (99 to 101 atoms): 3,987 to 9,285 s each on 16 vCPUs (AMD EPYC).", "r²SCAN response to a field in VASP (again, by damped steps, as the Born charges had missed their sum rule) (101 atoms): 6,909 s on 16 vCPUs (AMD EPYC).", "r²SCAN+rVV10 force constants in VASP, 4 runs (99 to 101 atoms): 1,047 to 2,132 s each on 16 vCPUs (AMD EPYC, Intel Xeon).", "r²SCAN+rVV10 elastic constants in VASP, 6 runs (99 to 101 atoms): 2,156 to 3,685 s each on 16 vCPUs (AMD EPYC, Intel Xeon).", "HSE06 levels in VASP, 4 runs (99 to 101 atoms): 425 to 1,108 s each on 16 vCPUs (AMD EPYC, Intel Xeon).", "r²SCAN optical spectrum in VASP, 4 runs (99 to 101 atoms): 1,046 to 2,014 s each on 16 vCPUs (AMD EPYC, Intel Xeon)."]}